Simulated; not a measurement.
{"series": "an adatom's exchange into the top layer, as the dopant changes (crystal: Si; face: (001)-2×1; cover: none; top layers: with its top layer of Sb)", "what_changes": "the dopant", "about": "These values are gathered from the members' own records, and the series may have further members that aren't given here. A pair of members is compared in the methods that have both. The methods disagree on it if two put it in opposite orders, each by more than any stated margin, and it's otherwise too close to tell if one is within that margin. Signs are counted likewise. A percentage is null where the mean size is within the margin. Agreement between methods doesn't show that they're right.", "quantities": [{"quantity": "the barrier from the lowest earlier minimum on the surface to the saddle, in eV"}, {"quantity": "the largest rise on the whole way from the reactants to the products, any desorption included, in eV"}, {"quantity": "the reaction energy, in eV", "methods_and_checks": ["Plane-wave PAW DFT on slabs in the DFT code, with no zero-point terms. A learned potential proposed the structures, r²SCAN+rVV10 converged them, and any other method is a single point on those. This sort of step hasn't been checked against measurements. Where 17 of our saddles' energies from the gas were set against experiments, mostly for small molecules on silicon and metals, r²SCAN+rVV10 was off by 0.38 eV on average (70% of their mean size), and too low in 16. On the same structures the error was 0.30 eV (55%) in rev-vdW-DF2, 0.28 eV (51%) in RPBE. RPBE has no dispersion term, so can put a state that dispersion binds, as it does a large adsorbed molecule, far too high. The methods' agreement is therefore also counted without it."], "members": [{"member": "Al", "note": "Its own record lists a doubt. ", "r²SCAN+rVV10": 0.03, "HSE06-D3(BJ)": 0.15, "rev-vdW-DF2": 0.1, "RPBE": -0.06}, {"member": "As", "note": "Its own record lists a doubt. ", "r²SCAN+rVV10": -0.52, "HSE06-D3(BJ)": -0.49, "rev-vdW-DF2": -0.48, "RPBE": -0.5}, {"member": "Bi", "note": "Its own record lists a doubt. ", "r²SCAN+rVV10": 0.21, "HSE06-D3(BJ)": 0.2, "rev-vdW-DF2": 0.2, "RPBE": 0.22}, {"member": "C", "note": "Its own record lists a doubt. The program warned of one of its states in rev-vdW-DF2 and RPBE.", "r²SCAN+rVV10": -2.18, "HSE06-D3(BJ)": -2.06, "rev-vdW-DF2": -2.0, "RPBE": -2.08}, {"member": "Ga", "note": "Its own record lists a doubt. ", "r²SCAN+rVV10": 0.02, "HSE06-D3(BJ)": 0.18, "rev-vdW-DF2": 0.2, "RPBE": 0.05}, {"member": "Ge", "r²SCAN+rVV10": 0.12, "HSE06-D3(BJ)": 0.29, "rev-vdW-DF2": 0.26, "RPBE": 0.09}, {"member": "In", "note": "Its own record lists a doubt. The program warned of one of its states in HSE06-D3(BJ), rev-vdW-DF2 and RPBE.", "r²SCAN+rVV10": 0.58, "HSE06-D3(BJ)": 0.73, "rev-vdW-DF2": 0.85, "RPBE": 0.75}, {"member": "N", "r²SCAN+rVV10": -2.23, "HSE06-D3(BJ)": -2.2, "rev-vdW-DF2": -2.2, "RPBE": -2.17}, {"member": "P", "note": "Its own record lists a doubt. ", "r²SCAN+rVV10": -0.9, "HSE06-D3(BJ)": -0.84, "rev-vdW-DF2": -0.86, "RPBE": -0.9}, {"member": "Pb", "note": "Its own record lists a doubt. In HSE06-D3(BJ) another of its products lies lower. ", "r²SCAN+rVV10": 0.91, "HSE06-D3(BJ)": 1.08, "rev-vdW-DF2": 0.75, "RPBE": 0.78}, {"member": "S", "note": "Its own record lists a doubt. ", "r²SCAN+rVV10": 0.21, "HSE06-D3(BJ)": 0.24, "rev-vdW-DF2": 0.13, "RPBE": 0.16}, {"member": "Si", "r²SCAN+rVV10": -0.54, "HSE06-D3(BJ)": -0.32, "rev-vdW-DF2": -0.31, "RPBE": -0.51}, {"member": "Sn", "note": "Its own record lists a doubt. ", "r²SCAN+rVV10": 0.59, "HSE06-D3(BJ)": 0.78, "rev-vdW-DF2": 0.8, "RPBE": 0.67}, {"member": "Te", "note": "Its own record lists a doubt. ", "r²SCAN+rVV10": 0.72, "HSE06-D3(BJ)": 0.72, "rev-vdW-DF2": 0.65, "RPBE": 0.64}], "agreement": {"margin": 0.03, "all methods but RPBE": {"on_each_member's_sign": {"agree": 12, "disagree": 0, "too_close_to_tell": 2}, "on_each_pair's_order": {"agree": 78, "disagree": 9, "too_close_to_tell": 4}}, "all methods": {"on_each_member's_sign": {"agree": 12, "disagree": 1, "too_close_to_tell": 1}, "on_each_pair's_order": {"agree": 78, "disagree": 9, "too_close_to_tell": 4}}, "HSE06-D3(BJ) against r²SCAN+rVV10": {"on_each_member's_sign": {"agree": 12, "disagree": 0, "too_close_to_tell": 2}, "on_each_pair's_order": {"agree": 82, "disagree": 3, "too_close_to_tell": 6}, "mean_difference": 0.103, "mean_absolute_difference_as_percent_of_the_mean_size": 15.0, "mean_absolute_difference_in_changes_between_members_as_percent_of_their_mean_size": 8.4}, "rev-vdW-DF2 against r²SCAN+rVV10": {"on_each_member's_sign": {"agree": 12, "disagree": 0, "too_close_to_tell": 2}, "on_each_pair's_order": {"agree": 78, "disagree": 7, "too_close_to_tell": 6}, "mean_difference": 0.0764, "mean_absolute_difference_as_percent_of_the_mean_size": 17.5, "mean_absolute_difference_in_changes_between_members_as_percent_of_their_mean_size": 14.2}, "RPBE against r²SCAN+rVV10": {"on_each_member's_sign": {"agree": 12, "disagree": 0, "too_close_to_tell": 2}, "on_each_pair's_order": {"agree": 84, "disagree": 1, "too_close_to_tell": 6}, "mean_difference": 0.00857, "mean_absolute_difference_as_percent_of_the_mean_size": 9.0, "mean_absolute_difference_in_changes_between_members_as_percent_of_their_mean_size": 8.8}}}]}